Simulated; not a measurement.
{"formula": "Si", "space_group": "Fd-3m", "property": "point defect", "of": {"defect": "Ce on Si's site"}, "method": {"name": "HSE06 supercell at one k-point, with the atoms relaxed from where r²SCAN left them after a search in PBEsol, and corrected for its size, with r²SCAN's changes of energy in a larger supercell of 128 atoms", "program": "VASP 6.6.1, with our DFT code for the band gap and the permittivities, and pydefect 0.10.1 for the correction", "known_error": "Levels of a 4f shell weren't checked against measurement, but in r²SCAN Eu's lay 1.1 and 2.9 eV nearer the valence band, in two crystals, than an empirical model of spectra puts them; those tests had no larger supercell and no relaxation in the hybrid. This method failed a later check on impurities of many sorts, though it would have passed without the cases in Ge. It missed 11 of 52 measured levels, and we allowed at most a fifth. With each missed one put at a band edge, it was off by 17% of the gap on average, and a guess of mid-gap by 24%. That leaves out 54 more, which it hadn't settled or hadn't been run for. Of the 33 in hosts other than Ge it missed 2, and was off by 9%, against that guess's 24%."}, "notes": ["Where Ce has a partly filled d or f shell, its levels are less sure, since its starting structures and spins come from semilocal functionals, and a hybrid too can misplace such a shell. Spin–orbit coupling is left out, though it is strong in the f shell of Ce.", "Each charge's spin was chosen at a k-point that splits degenerate levels, and in PBEsol unless another came close there, so a higher one may be the true one. Only the nearest neighbours are listed, so longer bonds may be left out."], "caution": "Some of these results are doubtful; see the notes after them.", "structure": {"origin_choice": 2, "cell": {"a": 5.444}, "sites": [["Si", "8a", 0.125, 0.125, 0.125]], "relaxed_in": "r²SCAN", "starting_structure": "a measured one from the Crystallography Open Database"}, "values": {"host_band_gap_eV": 1.15}, "ground_state": {"method": "r²SCAN", "program": "our DFT code", "energy_above_hull_meV_per_atom": 0, "magnetic_order": "none"}, "notes_on_the_results": {"notes": ["Charges from +2 to −2 were calculated, in a supercell of 54 atoms whose images lie 11.5 Å apart. There, at one mean-value k-point, away from Γ, VASP relaxed 25 defect structures with PBEsol, and then, with r²SCAN, the best at each charge that the defect held. A relaxation stops, often at its first step in the second functional, once it is predicted to gain under 4 meV more in the first or 8 meV in the second, and that gain is counted. One that runs out of steps may have up to 50 meV left. The size correction (after Kumagai and Oba) uses a static permittivity of 11.7.", "VASP then relaxed the perfect cell and five of the defect's structures in HSE06, on the same lattice. The perfect cell's atoms hardly moved. The valence-band top is the perfect cell's highest level, moved by r²SCAN's step from its k-point to the true top, and the gap of 1.1 eV is HSE06's by our DFT code.", "With r²SCAN, VASP also relaxed the states that are stable or nearly so in a larger supercell, of 128 atoms whose images lie 15.4 Å apart, and corrected them likewise. That changed their energies by +0.39 eV at +2, +0.42 eV at +1, +0.41 eV at 0 and +0.29 eV at −1. HSE06 wasn't run in that cell, and its energies at those charges are given the same changes. A still larger cell might move a level by up to as much again, either way.", "As the Fermi level rises through the gap, the defect's charge goes from +1 to 0, then −1. (+1/0) lies 0.82 eV above the valence-band top and 0.32 eV below the conduction-band bottom. (0/−1) lies 0.94 eV above the valence-band top and 0.21 eV below the conduction-band bottom.", "Counting from the valence-band top, the study from r²SCAN's energies, in the same gap, has (+1/0) at 0.78 eV; (0/−1) at 0.90 eV.", "At a charge of 0, with two unpaired electrons and 73% of the atoms' spin on one Ce, it has 6 Si at 2.76 to 3.17 Å, where Si had 4 Si at 2.36 Å, and lies 1.1 Å off the site, and one Si atom has moved 1.3 Å away from the defect's site. At a charge of −1, with one unpaired electron and 98% of the atoms' spin on one Ce, it has 6 Si at 2.77 to 3.14 Å, where Si had 4 Si at 2.36 Å, and lies 1.1 Å off the site, and one Si atom has moved 1.5 Å away from the defect's site. At a charge of +1, with one unpaired electron and 98% of the atoms' spin on one Ce, it has 8 Si at 2.73 to 3.32 Å, where Si had 4 Si at 2.36 Å, and lies 1.2 Å off the site, and one Si atom has moved 1.1 Å away from the defect's site.", "The defect's own relaxation in HSE06 gained 0.02 eV at +2, 0.02 eV at +1, 0.02 eV at 0, 0.01 eV at −1 and 0.03 eV at −2.", "At a charge of 0 the defect can capture a hole from the valence-band top, which frees 0.82 eV. The atoms then move, by 8.7 amu^½ Å in mass-weighted distance, and give 0.18 eV to phonons, so the emission peaks at 0.64 eV. By the forces that set off that motion, the phonons' mean energy is 30 meV, and so the Huang–Rhys factor is 6.0. That makes the band 0.17 eV wide at half its height in the cold, and 0.24 eV at 300 K. The two states' parabolas cross 0.58 eV up, which is the classical barrier to capture without light. Any error in HSE06's gap passes into these energies. Stiff modes rule the phonons' mean energy, and far softer ones the atoms' motion, so that Huang–Rhys factor can't be trusted. This isn't the light of a transition within Ce's own d or f shells, which wasn't calculated. In our one test, HSE06 put the emission of C in GaN 0.6 eV too low.", "The charge 0 is stable by only 0.06 eV, which is within this method's error, so it may not be stable at all.", "The functionals r²SCAN, HSE06 and DD-RSH-CAM agree that this defect can turn positive (a donor level) or negative (an acceptor level), and that it is stable at a charge of +1, 0 and −1. A level counts here however deep it is, and needn't dope the crystal. Of the levels that can be compared, (+1/0) differs most: r²SCAN, HSE06 and DD-RSH-CAM put it 68%, 71% and 73% of the way up their gaps, and differ by 5% of the gap. These results aren't independent: each hybrid starts from r²SCAN's structures and spins and tries no other charge, and r²SCAN takes HSE06's band edges.", "Across a series of dopants on Si's site in this crystal, r²SCAN, HSE06 and DD-RSH-CAM agree on the trend of the levels that all three give as values. Among 11 dopants, 61 pairs of those levels have the same charges and lie at least 5% of the gap apart in some functional, and all three put 61 of these pairs in the same order. That leaves out any level that one of them doesn't settle, on which they may agree less. On whether a dopant can turn positive, negative, both or neither anywhere in the gap, they agree for 14 of the 19 whose stable charges all three give.", "The remaining notes are on the crystal's structure and ground state.", "At its size, the gap in r²SCAN is typically 20 to 40% too narrow, by our tests, and can be under half the real one."]}, "run_times": {"this_property": ["Our DFT code, r²SCAN single point (2 atoms, 6×6×6 k-mesh): 5 s on 4 vCPUs (Intel Xeon).", "Our DFT code, HSE06 single point with band energies (2 atoms, 7×7×7 k-mesh, bands at 3 k-points): 4 s on 16 vCPUs (Intel Xeon).", "Our DFT code, r²SCAN single point with band energies (2 atoms, 432 k-points, bands at 4 k-points): 5 s on 4 vCPUs (Intel Xeon).", "Our DFT code, r²SCAN DFPT Γ-point phonons, permittivity and Born charges with their ground state (2 atoms, 7×7×7 k-mesh, 12×12×12 k-mesh for the density and further k-points of its own for the field's response): 14 s on 4 vCPUs (Intel Xeon).", "pydefect, finite-size charge corrections, 34 runs: 2 to 3 s each on 4 vCPUs, summing to 80 s.", "Its runs, timed or not, include those on the perfect crystal, and the semilocal search for the defect's structures."]}}